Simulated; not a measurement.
{"formula": "SrAu2Sn2", "space_group": "P4/nmm", "property": "electron–phonon coupling and superconductivity", "method": {"name": "An attempt at harmonic phonons and their coupling to the electrons by linear response in r²SCAN, without spin–orbit coupling", "program": "dft", "known_error": "In our tests, several metals that have been made had an imaginary phonon in PBEsol, and of the 48 that didn't, three had one in r²SCAN."}, "values": {"electron_phonon_coupling_lambda": null, "superconducting_temperature_K": null}, "structure": {"origin_choice": 2, "cell": {"a": 4.723, "c": 11.295}, "sites": [["Sr", "2c", 0.25, 0.25, 0.2379], ["Au", "2a", 0.75, 0.25, 0], ["Au", "2c", 0.25, 0.25, 0.6355], ["Sn", "2b", 0.75, 0.25, 0.5], ["Sn", "2c", 0.25, 0.25, 0.8729]], "relaxed_in": "r²SCAN", "starting_structure": "a calculated one from the Materials Project"}, "ground_state": {"method": "r²SCAN", "program": "dft", "energy_above_hull_meV_per_atom": 0, "magnetic_order": "none"}, "notes_on_the_results": {"notes": ["No value is given. In r²SCAN it has an imaginary harmonic phonon, of 2.5i meV at Γ. The crystal may distort, or be held by its atoms' own motion, or the functional may be wrong. A mode this small can also come from too few k-points. Over the two modes of that frequency, Au has 50% of the atoms' mean square displacement and Sn 43%. That displacement is 100% in the plane of a and b. Of the mean square motion between Au and its nearest neighbours (Sn), nearly all is across the bonds. Spin–orbit coupling is left out, which may matter with Au."]}, "run_times": {"this_property": ["r²SCAN single point, 2 runs (10 atoms): 7 s (32 k-points) and 20 s (384 k-points) on 4 vCPUs (AMD EPYC).", "r²SCAN relaxation (10 atoms, 144 k-points, 2 steps): 15 s on 4 vCPUs (AMD EPYC).", "r²SCAN DFPT electron–phonon coupling with its ground state, Boltzmann resistivity and Eliashberg equations, completed despite an imaginary phonon (10 atoms, 243 k-points, 9-point q-mesh, 4,608-point fine k- and q-mesh): 21 min on 60 vCPUs (Intel Xeon).", "Together these used 21 vCPU-hours."]}}